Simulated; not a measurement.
{"series": "A molecule breaks one of a surface atom's bonds (the proton's relay: none; the surface: Si(100)-(2×1), with one Cl on each dimer atom; the site: 1; the bond: to *Si (a back bond); the atom's end groups: Cl₂; the atom's bonds to the solid: 2; the earlier steps: 1 × Cl₂)", "what_changes": "the etchant", "about": "These values are gathered from the members' own records, and the series may have further members that aren't given here. A pair of members is compared in the methods that have both. The methods disagree on it if two put it in opposite orders, each by more than any stated margin, and it's otherwise too close to tell if one is within that margin. Signs are counted likewise. A percentage is null where the mean size is within the margin. Agreement between methods doesn't show that they're right.", "quantities": [{"quantity": "the barrier from the lowest earlier minimum on the surface to the saddle, in eV", "methods_and_checks": ["Plane-wave PAW DFT on slabs in the DFT code, with no zero-point terms. A learned potential proposed the structures, r²SCAN+rVV10 converged them, and any other method is a single point on those. Where 17 saddles from the same search were set against experiments, mostly for small molecules on silicon and metals, r²SCAN+rVV10's energy from the gas was off by 0.38 eV on average (70% of their mean size), and too low in 16. Against seven measured activation energies of eliminations from silanes, halodisilanes and germanes in the gas, r²SCAN+rVV10 with zero-point terms was off by 0.18 eV on average (8%), and missed our mark on the changes between like reactions (0.28 eV off, or about 100% of their mean size). On those molecules ωB97M-V (7%) and CCSD(T) (5%) met our marks. The highest step of one atom's removal didn't predict the measured activation energies of eight whole etches of Si and SiO₂, and missed our mark. Three of those, all by halogens or their atoms, had a stage for which no path to a stable product was found, and the other five were off by 0.8 eV on average (about 80%). RPBE has no dispersion term, so can put a state that dispersion binds, as it does a large adsorbed molecule, far too high. The methods' agreement is therefore also counted without it. A value “on a cluster” is a hybrid's on the slab, corrected to the named method on a cluster that is cut from it, and so isn't independent of that hybrid's."], "members": [{"member": "Cl₂", "note": "Its own record lists a doubt. Its layer is crowded, and the value includes that strain or its relief.", "r²SCAN+rVV10": 0.63, "CCSD(T) on a cluster": 0.73, "HSE06-D3(BJ)": 0.69, "rev-vdW-DF2": 0.57, "RPBE": 1.16, "ωB97M-V": 0.72}, {"member": "HCl", "note": "Its own record lists a doubt. Its layer is crowded, and the value includes that strain or its relief.", "r²SCAN+rVV10": 1.56, "CCSD(T) on a cluster": 1.93, "HSE06-D3(BJ)": 1.63, "rev-vdW-DF2": 1.49, "RPBE": 1.99, "ωB97M-V on a cluster": 1.85}], "agreement": {"margin": 0.03, "all methods but CCSD(T) on a cluster and RPBE and ωB97M-V on a cluster": {"on_each_member's_sign": {"agree": 2, "disagree": 0}, "on_each_pair's_order": {"agree": 1, "disagree": 0}}, "all methods": {"on_each_member's_sign": {"agree": 2, "disagree": 0}, "on_each_pair's_order": {"agree": 1, "disagree": 0}}, "HSE06-D3(BJ) against r²SCAN+rVV10": {"on_each_member's_sign": {"agree": 2, "disagree": 0}, "on_each_pair's_order": {"agree": 1, "disagree": 0}, "mean_difference": 0.065, "mean_absolute_difference_as_percent_of_the_mean_size": 5.9, "mean_absolute_difference_in_changes_between_members_as_percent_of_their_mean_size": 1.1}, "rev-vdW-DF2 against r²SCAN+rVV10": {"on_each_member's_sign": {"agree": 2, "disagree": 0}, "on_each_pair's_order": {"agree": 1, "disagree": 0}, "mean_difference": -0.065, "mean_absolute_difference_as_percent_of_the_mean_size": 5.9, "mean_absolute_difference_in_changes_between_members_as_percent_of_their_mean_size": 1.1}, "CCSD(T) on a cluster against r²SCAN+rVV10": {"on_each_member's_sign": {"agree": 2, "disagree": 0}, "on_each_pair's_order": {"agree": 1, "disagree": 0}, "mean_difference": 0.235, "mean_absolute_difference_as_percent_of_the_mean_size": 21.5, "mean_absolute_difference_in_changes_between_members_as_percent_of_their_mean_size": 29.0}, "RPBE against r²SCAN+rVV10": {"on_each_member's_sign": {"agree": 2, "disagree": 0}, "on_each_pair's_order": {"agree": 1, "disagree": 0}, "mean_difference": 0.48, "mean_absolute_difference_as_percent_of_the_mean_size": 43.8, "mean_absolute_difference_in_changes_between_members_as_percent_of_their_mean_size": 10.8}}}, {"quantity": "the largest rise on the whole way from the reactants to the products, any desorption included, in eV", "methods_and_checks": ["Plane-wave PAW DFT on slabs in the DFT code, with no zero-point terms. A learned potential proposed the structures, r²SCAN+rVV10 converged them, and any other method is a single point on those. Where 17 saddles from the same search were set against experiments, mostly for small molecules on silicon and metals, r²SCAN+rVV10's energy from the gas was off by 0.38 eV on average (70% of their mean size), and too low in 16. Against seven measured activation energies of eliminations from silanes, halodisilanes and germanes in the gas, r²SCAN+rVV10 with zero-point terms was off by 0.18 eV on average (8%), and missed our mark on the changes between like reactions (0.28 eV off, or about 100% of their mean size). On those molecules ωB97M-V (7%) and CCSD(T) (5%) met our marks. The highest step of one atom's removal didn't predict the measured activation energies of eight whole etches of Si and SiO₂, and missed our mark. Three of those, all by halogens or their atoms, had a stage for which no path to a stable product was found, and the other five were off by 0.8 eV on average (about 80%). RPBE has no dispersion term, so can put a state that dispersion binds, as it does a large adsorbed molecule, far too high. The methods' agreement is therefore also counted without it. A value “on a cluster” is a hybrid's on the slab, corrected to the named method on a cluster that is cut from it, and so isn't independent of that hybrid's."], "members": [{"member": "Cl₂", "note": "Its own record lists a doubt. Its layer is crowded, and the value includes that strain or its relief.", "r²SCAN+rVV10": 0.63, "CCSD(T) on a cluster": 0.73, "HSE06-D3(BJ)": 0.69, "rev-vdW-DF2": 0.57, "RPBE": 1.3, "ωB97M-V": 0.72}, {"member": "HCl", "note": "Its own record lists a doubt. Its layer is crowded, and the value includes that strain or its relief.", "r²SCAN+rVV10": 1.56, "CCSD(T) on a cluster": 1.93, "HSE06-D3(BJ)": 1.63, "rev-vdW-DF2": 1.49, "RPBE": 2.07, "ωB97M-V on a cluster": 1.85}], "agreement": {"margin": 0.03, "all methods but CCSD(T) on a cluster and RPBE and ωB97M-V on a cluster": {"on_each_member's_sign": {"agree": 2, "disagree": 0}, "on_each_pair's_order": {"agree": 1, "disagree": 0}}, "all methods": {"on_each_member's_sign": {"agree": 2, "disagree": 0}, "on_each_pair's_order": {"agree": 1, "disagree": 0}}, "HSE06-D3(BJ) against r²SCAN+rVV10": {"on_each_member's_sign": {"agree": 2, "disagree": 0}, "on_each_pair's_order": {"agree": 1, "disagree": 0}, "mean_difference": 0.065, "mean_absolute_difference_as_percent_of_the_mean_size": 5.9, "mean_absolute_difference_in_changes_between_members_as_percent_of_their_mean_size": 1.1}, "rev-vdW-DF2 against r²SCAN+rVV10": {"on_each_member's_sign": {"agree": 2, "disagree": 0}, "on_each_pair's_order": {"agree": 1, "disagree": 0}, "mean_difference": -0.065, "mean_absolute_difference_as_percent_of_the_mean_size": 5.9, "mean_absolute_difference_in_changes_between_members_as_percent_of_their_mean_size": 1.1}, "CCSD(T) on a cluster against r²SCAN+rVV10": {"on_each_member's_sign": {"agree": 2, "disagree": 0}, "on_each_pair's_order": {"agree": 1, "disagree": 0}, "mean_difference": 0.235, "mean_absolute_difference_as_percent_of_the_mean_size": 21.5, "mean_absolute_difference_in_changes_between_members_as_percent_of_their_mean_size": 29.0}, "RPBE against r²SCAN+rVV10": {"on_each_member's_sign": {"agree": 2, "disagree": 0}, "on_each_pair's_order": {"agree": 1, "disagree": 0}, "mean_difference": 0.59, "mean_absolute_difference_as_percent_of_the_mean_size": 53.9, "mean_absolute_difference_in_changes_between_members_as_percent_of_their_mean_size": 17.2}}}, {"quantity": "the saddle's energy from the gas, in eV", "methods_and_checks": ["Plane-wave PAW DFT on slabs in the DFT code, with no zero-point terms. A learned potential proposed the structures, r²SCAN+rVV10 converged them, and any other method is a single point on those. Where 17 saddles from the same search were set against experiments, mostly for small molecules on silicon and metals, r²SCAN+rVV10's energy from the gas was off by 0.38 eV on average (70% of their mean size), and too low in 16. Against seven measured activation energies of eliminations from silanes, halodisilanes and germanes in the gas, r²SCAN+rVV10 with zero-point terms was off by 0.18 eV on average (8%), and missed our mark on the changes between like reactions (0.28 eV off, or about 100% of their mean size). On those molecules ωB97M-V (7%) and CCSD(T) (5%) met our marks. The highest step of one atom's removal didn't predict the measured activation energies of eight whole etches of Si and SiO₂, and missed our mark. Three of those, all by halogens or their atoms, had a stage for which no path to a stable product was found, and the other five were off by 0.8 eV on average (about 80%). RPBE has no dispersion term, so can put a state that dispersion binds, as it does a large adsorbed molecule, far too high. The methods' agreement is therefore also counted without it. A value “on a cluster” is a hybrid's on the slab, corrected to the named method on a cluster that is cut from it, and so isn't independent of that hybrid's."], "members": [{"member": "Cl₂", "note": "Its own record lists a doubt. Its layer is crowded, and the value includes that strain or its relief.", "r²SCAN+rVV10": 0.41, "CCSD(T) on a cluster": 0.52, "HSE06-D3(BJ)": 0.47, "rev-vdW-DF2": 0.38, "RPBE": 1.3, "ωB97M-V": 0.51}, {"member": "HCl", "note": "Its own record lists a doubt. Its layer is crowded, and the value includes that strain or its relief.", "r²SCAN+rVV10": 1.38, "CCSD(T) on a cluster": 1.76, "HSE06-D3(BJ)": 1.45, "rev-vdW-DF2": 1.33, "RPBE": 2.07, "ωB97M-V on a cluster": 1.68}], "agreement": {"margin": 0.03, "all methods but CCSD(T) on a cluster and RPBE and ωB97M-V on a cluster": {"on_each_member's_sign": {"agree": 2, "disagree": 0}, "on_each_pair's_order": {"agree": 1, "disagree": 0}}, "all methods": {"on_each_member's_sign": {"agree": 2, "disagree": 0}, "on_each_pair's_order": {"agree": 1, "disagree": 0}}, "HSE06-D3(BJ) against r²SCAN+rVV10": {"on_each_member's_sign": {"agree": 2, "disagree": 0}, "on_each_pair's_order": {"agree": 1, "disagree": 0}, "mean_difference": 0.065, "mean_absolute_difference_as_percent_of_the_mean_size": 7.3, "mean_absolute_difference_in_changes_between_members_as_percent_of_their_mean_size": 1.0}, "rev-vdW-DF2 against r²SCAN+rVV10": {"on_each_member's_sign": {"agree": 2, "disagree": 0}, "on_each_pair's_order": {"agree": 1, "disagree": 0}, "mean_difference": -0.04, "mean_absolute_difference_as_percent_of_the_mean_size": 4.5, "mean_absolute_difference_in_changes_between_members_as_percent_of_their_mean_size": 2.1}, "CCSD(T) on a cluster against r²SCAN+rVV10": {"on_each_member's_sign": {"agree": 2, "disagree": 0}, "on_each_pair's_order": {"agree": 1, "disagree": 0}, "mean_difference": 0.245, "mean_absolute_difference_as_percent_of_the_mean_size": 27.4, "mean_absolute_difference_in_changes_between_members_as_percent_of_their_mean_size": 27.8}, "RPBE against r²SCAN+rVV10": {"on_each_member's_sign": {"agree": 2, "disagree": 0}, "on_each_pair's_order": {"agree": 1, "disagree": 0}, "mean_difference": 0.79, "mean_absolute_difference_as_percent_of_the_mean_size": 88.3, "mean_absolute_difference_in_changes_between_members_as_percent_of_their_mean_size": 20.6}}}, {"quantity": "the adsorption energy, in eV", "methods_and_checks": ["Plane-wave PAW DFT on slabs in the DFT code, with no zero-point terms. A learned potential proposed the structures, r²SCAN+rVV10 converged them, and any other method is a single point on those. Where 17 saddles from the same search were set against experiments, mostly for small molecules on silicon and metals, r²SCAN+rVV10's energy from the gas was off by 0.38 eV on average (70% of their mean size), and too low in 16. Against seven measured activation energies of eliminations from silanes, halodisilanes and germanes in the gas, r²SCAN+rVV10 with zero-point terms was off by 0.18 eV on average (8%), and missed our mark on the changes between like reactions (0.28 eV off, or about 100% of their mean size). On those molecules ωB97M-V (7%) and CCSD(T) (5%) met our marks. The highest step of one atom's removal didn't predict the measured activation energies of eight whole etches of Si and SiO₂, and missed our mark. Three of those, all by halogens or their atoms, had a stage for which no path to a stable product was found, and the other five were off by 0.8 eV on average (about 80%). RPBE has no dispersion term, so can put a state that dispersion binds, as it does a large adsorbed molecule, far too high. The methods' agreement is therefore also counted without it. A value “on a cluster” is a hybrid's on the slab, corrected to the named method on a cluster that is cut from it, and so isn't independent of that hybrid's."], "members": [{"member": "Cl₂", "note": "Its own record lists a doubt. Its layer is crowded, and the value includes that strain or its relief.", "r²SCAN+rVV10": -0.22, "CCSD(T) on a cluster": -0.21, "HSE06-D3(BJ)": -0.21, "rev-vdW-DF2": -0.2, "RPBE": 0.14, "ωB97M-V": -0.21}, {"member": "HCl", "note": "Its own record lists a doubt. Its layer is crowded, and the value includes that strain or its relief.", "r²SCAN+rVV10": -0.18, "CCSD(T) on a cluster": -0.17, "HSE06-D3(BJ)": -0.19, "rev-vdW-DF2": -0.16, "RPBE": 0.08, "ωB97M-V on a cluster": -0.17}], "agreement": {"margin": 0.03, "all methods but CCSD(T) on a cluster and RPBE and ωB97M-V on a cluster": {"on_each_member's_sign": {"agree": 2, "disagree": 0}, "on_each_pair's_order": {"agree": 0, "disagree": 0, "too_close_to_tell": 1}}, "all methods": {"on_each_member's_sign": {"agree": 0, "disagree": 2}, "on_each_pair's_order": {"agree": 0, "disagree": 1}}, "HSE06-D3(BJ) against r²SCAN+rVV10": {"on_each_member's_sign": {"agree": 2, "disagree": 0}, "on_each_pair's_order": {"agree": 0, "disagree": 0, "too_close_to_tell": 1}, "mean_difference": 0.0, "mean_absolute_difference_as_percent_of_the_mean_size": 5.0, "mean_absolute_difference_in_changes_between_members_as_percent_of_their_mean_size": 50.0}, "rev-vdW-DF2 against r²SCAN+rVV10": {"on_each_member's_sign": {"agree": 2, "disagree": 0}, "on_each_pair's_order": {"agree": 1, "disagree": 0}, "mean_difference": 0.02, "mean_absolute_difference_as_percent_of_the_mean_size": 10.0, "mean_absolute_difference_in_changes_between_members_as_percent_of_their_mean_size": 0.0}, "CCSD(T) on a cluster against r²SCAN+rVV10": {"on_each_member's_sign": {"agree": 2, "disagree": 0}, "on_each_pair's_order": {"agree": 1, "disagree": 0}, "mean_difference": 0.01, "mean_absolute_difference_as_percent_of_the_mean_size": 5.0, "mean_absolute_difference_in_changes_between_members_as_percent_of_their_mean_size": 0.0}, "RPBE against r²SCAN+rVV10": {"on_each_member's_sign": {"agree": 0, "disagree": 2}, "on_each_pair's_order": {"agree": 0, "disagree": 1}, "mean_difference": 0.31, "mean_absolute_difference_as_percent_of_the_mean_size": 155.0, "mean_absolute_difference_in_changes_between_members_as_percent_of_their_mean_size": 250.0}}}, {"quantity": "the reaction energy, in eV", "methods_and_checks": ["Plane-wave PAW DFT on slabs in the DFT code, with no zero-point terms. A learned potential proposed the structures, r²SCAN+rVV10 converged them, and any other method is a single point on those. Where 17 saddles from the same search were set against experiments, mostly for small molecules on silicon and metals, r²SCAN+rVV10's energy from the gas was off by 0.38 eV on average (70% of their mean size), and too low in 16. Against seven measured activation energies of eliminations from silanes, halodisilanes and germanes in the gas, r²SCAN+rVV10 with zero-point terms was off by 0.18 eV on average (8%), and missed our mark on the changes between like reactions (0.28 eV off, or about 100% of their mean size). On those molecules ωB97M-V (7%) and CCSD(T) (5%) met our marks. The highest step of one atom's removal didn't predict the measured activation energies of eight whole etches of Si and SiO₂, and missed our mark. Three of those, all by halogens or their atoms, had a stage for which no path to a stable product was found, and the other five were off by 0.8 eV on average (about 80%). RPBE has no dispersion term, so can put a state that dispersion binds, as it does a large adsorbed molecule, far too high. The methods' agreement is therefore also counted without it. A value “on a cluster” is a hybrid's on the slab, corrected to the named method on a cluster that is cut from it, and so isn't independent of that hybrid's."], "members": [{"member": "Cl₂", "note": "Its own record lists a doubt. Its layer is crowded, and the value includes that strain or its relief.", "r²SCAN+rVV10": -2.76, "CCSD(T) on a cluster": -2.76, "HSE06-D3(BJ)": -2.64, "rev-vdW-DF2": -2.48, "RPBE": -1.48, "ωB97M-V": -2.9}, {"member": "HCl", "note": "Its own record lists a doubt. Its layer is crowded, and the value includes that strain or its relief.", "r²SCAN+rVV10": -1.19, "CCSD(T) on a cluster": -1.15, "HSE06-D3(BJ)": -1.1, "rev-vdW-DF2": -1.0, "RPBE": -0.37, "ωB97M-V on a cluster": -1.25}], "agreement": {"margin": 0.03, "all methods but CCSD(T) on a cluster and RPBE and ωB97M-V on a cluster": {"on_each_member's_sign": {"agree": 2, "disagree": 0}, "on_each_pair's_order": {"agree": 1, "disagree": 0}}, "all methods": {"on_each_member's_sign": {"agree": 2, "disagree": 0}, "on_each_pair's_order": {"agree": 1, "disagree": 0}}, "HSE06-D3(BJ) against r²SCAN+rVV10": {"on_each_member's_sign": {"agree": 2, "disagree": 0}, "on_each_pair's_order": {"agree": 1, "disagree": 0}, "mean_difference": 0.105, "mean_absolute_difference_as_percent_of_the_mean_size": 5.3, "mean_absolute_difference_in_changes_between_members_as_percent_of_their_mean_size": 1.9}, "rev-vdW-DF2 against r²SCAN+rVV10": {"on_each_member's_sign": {"agree": 2, "disagree": 0}, "on_each_pair's_order": {"agree": 1, "disagree": 0}, "mean_difference": 0.235, "mean_absolute_difference_as_percent_of_the_mean_size": 11.9, "mean_absolute_difference_in_changes_between_members_as_percent_of_their_mean_size": 5.7}, "CCSD(T) on a cluster against r²SCAN+rVV10": {"on_each_member's_sign": {"agree": 2, "disagree": 0}, "on_each_pair's_order": {"agree": 1, "disagree": 0}, "mean_difference": 0.02, "mean_absolute_difference_as_percent_of_the_mean_size": 1.0, "mean_absolute_difference_in_changes_between_members_as_percent_of_their_mean_size": 2.5}, "RPBE against r²SCAN+rVV10": {"on_each_member's_sign": {"agree": 2, "disagree": 0}, "on_each_pair's_order": {"agree": 1, "disagree": 0}, "mean_difference": 1.05, "mean_absolute_difference_as_percent_of_the_mean_size": 53.2, "mean_absolute_difference_in_changes_between_members_as_percent_of_their_mean_size": 29.3}}}]}